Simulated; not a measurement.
{"series": "Loss of a proton from Hg(II) with 1 × oxalate, at a net charge of q", "what_changes": "the net charge q, by protons", "about": "These values are gathered from the members' own records, and the series may have further members that aren't given here. A pair of members is compared in the methods that have both. The methods disagree on it if two put it in opposite orders, each by more than any stated margin, and it's otherwise too close to tell if one is within that margin. Signs are counted likewise. A percentage is null where the mean size is within the margin. Agreement between methods doesn't show that they're right.", "quantities": [{"quantity": "pKa, with 12 outer waters", "methods_and_checks": ["Single points in def2-TZVPD and SMD water, with any CCSD(T) in a local approximation (DLPNO) and near its basis limit, on B3LYP-D4's structures and vibrations of the lowest forms that a learned potential proposed, at 25 °C. Any CCSD(T) has ωB97M-V's outer waters. All methods share their arrangements, which scatter by about 6 kJ/mol a solute, so small differences between members may be chance. Against 183 pKa values of complexes and oxoacids that were measured, or follow from measured constants, ωB97M-V's values with 12 outer waters were 1.6 powers of ten off on average (26% of their mean size), with a mean error of −0.3. The other methods' average misses were: PBE0-D3(BJ) 2.2, r²SCAN-D4 2.6, CCSD(T) 2.1 (on 81). Between like-charged cases that differ only in the ion or the ligand, the 1548 changes were off by 55% of their measured mean size, and 90% of the 1221 of a power of ten or more had the right sign. Within one oxidation state, the 563 changes were off by 80% of their measured mean size, and 85% of the 362 of a power of ten or more had the right sign. The check of ωB97M-V, whose marks were 2 powers of ten, 50% and 85%, was missed. "], "members": [{"member": "q = +1", "note": "[Hg(C₂HO₄)(H₂O)₅]⁺ ⇌ [Hg(C₂O₄)(H₂O)₃] + 2 H₂O + H⁺.", "ωB97M-V": -0.4, "PBE0-D3(BJ)": -1.5, "r²SCAN-D4": -1.4, "CCSD(T)": -2.3}, {"member": "q = 0", "note": "[Hg(C₂O₄)(H₂O)₃] ⇌ [Hg(C₂O₄)(OH)(H₂O)]⁻ + H₂O + H⁺.", "ωB97M-V": 7.2, "PBE0-D3(BJ)": 4.1, "r²SCAN-D4": 4.9, "CCSD(T)": 5.3}], "agreement": {"margin": 0.5, "all methods": {"on_each_member's_sign": {"agree": 1, "disagree": 0, "too_close_to_tell": 1}, "on_each_pair's_order": {"agree": 1, "disagree": 0}}, "PBE0-D3(BJ) against ωB97M-V": {"on_each_member's_sign": {"agree": 1, "disagree": 0, "too_close_to_tell": 1}, "on_each_pair's_order": {"agree": 1, "disagree": 0}, "mean_difference": -2.1, "mean_absolute_difference_as_percent_of_the_mean_size": 55.3, "mean_absolute_difference_in_changes_between_members_as_percent_of_their_mean_size": 26.3}, "r²SCAN-D4 against ωB97M-V": {"on_each_member's_sign": {"agree": 1, "disagree": 0, "too_close_to_tell": 1}, "on_each_pair's_order": {"agree": 1, "disagree": 0}, "mean_difference": -1.65, "mean_absolute_difference_as_percent_of_the_mean_size": 43.4, "mean_absolute_difference_in_changes_between_members_as_percent_of_their_mean_size": 17.1}, "CCSD(T) against ωB97M-V": {"on_each_member's_sign": {"agree": 1, "disagree": 0, "too_close_to_tell": 1}, "on_each_pair's_order": {"agree": 1, "disagree": 0}, "mean_difference": -1.9, "mean_absolute_difference_as_percent_of_the_mean_size": 50.0, "mean_absolute_difference_in_changes_between_members_as_percent_of_their_mean_size": 0.0}}}, {"quantity": "pKa, with no outer waters", "methods_and_checks": ["Single points in def2-TZVPD and SMD water, with any CCSD(T) in a local approximation (DLPNO) and near its basis limit, on B3LYP-D4's structures and vibrations of the lowest forms that a learned potential proposed, at 25 °C. Each species' form was chosen by ωB97M-V, allowing for outer waters, and so needn't be its lowest without them, or in another method. Against 184 pKa values of complexes and oxoacids that were measured, or follow from measured constants, ωB97M-V's values with no outer waters were 3.7 powers of ten off on average (61% of their mean size), with a mean error of −1.6. The other methods' average misses were: PBE0-D3(BJ) 3.7, r²SCAN-D4 3.6, LC-ωPBE-D3(BJ) 3.8, CCSD(T) 4.3 (on 98). Between like-charged cases that differ only in the ion or the ligand, the 1583 changes were off by 91% of their measured mean size, and 87% of the 1256 of a power of ten or more had the right sign. Within one oxidation state, the 564 changes were off by 118% of their measured mean size, and 85% of the 363 of a power of ten or more had the right sign. The check of ωB97M-V, whose marks were 2 powers of ten, 50% and 85%, was missed. "], "members": [{"member": "q = +1", "note": "[Hg(C₂HO₄)(H₂O)₅]⁺ ⇌ [Hg(C₂O₄)(H₂O)₃] + 2 H₂O + H⁺.", "ωB97M-V": -2.6, "PBE0-D3(BJ)": -0.3, "r²SCAN-D4": -0.4, "LC-ωPBE-D3(BJ)": -1.5, "CCSD(T)": -2.9}, {"member": "q = 0", "note": "[Hg(C₂O₄)(H₂O)₃] ⇌ [Hg(C₂O₄)(OH)(H₂O)]⁻ + H₂O + H⁺.", "ωB97M-V": 0.2, "PBE0-D3(BJ)": 0.8, "r²SCAN-D4": 0.2, "LC-ωPBE-D3(BJ)": 1.5, "CCSD(T)": 0.0}], "agreement": {"margin": 0.5, "all methods": {"on_each_member's_sign": {"agree": 0, "disagree": 0, "too_close_to_tell": 2}, "on_each_pair's_order": {"agree": 1, "disagree": 0}}, "PBE0-D3(BJ) against ωB97M-V": {"on_each_member's_sign": {"agree": 0, "disagree": 0, "too_close_to_tell": 2}, "on_each_pair's_order": {"agree": 1, "disagree": 0}, "mean_difference": 1.45, "mean_absolute_difference_as_percent_of_the_mean_size": 103.6, "mean_absolute_difference_in_changes_between_members_as_percent_of_their_mean_size": 60.7}, "r²SCAN-D4 against ωB97M-V": {"on_each_member's_sign": {"agree": 0, "disagree": 0, "too_close_to_tell": 2}, "on_each_pair's_order": {"agree": 1, "disagree": 0}, "mean_difference": 1.1, "mean_absolute_difference_as_percent_of_the_mean_size": 78.6, "mean_absolute_difference_in_changes_between_members_as_percent_of_their_mean_size": 78.6}, "LC-ωPBE-D3(BJ) against ωB97M-V": {"on_each_member's_sign": {"agree": 1, "disagree": 0, "too_close_to_tell": 1}, "on_each_pair's_order": {"agree": 1, "disagree": 0}, "mean_difference": 1.2, "mean_absolute_difference_as_percent_of_the_mean_size": 85.7, "mean_absolute_difference_in_changes_between_members_as_percent_of_their_mean_size": 7.1}, "CCSD(T) against ωB97M-V": {"on_each_member's_sign": {"agree": 1, "disagree": 0, "too_close_to_tell": 1}, "on_each_pair's_order": {"agree": 1, "disagree": 0}, "mean_difference": -0.25, "mean_absolute_difference_as_percent_of_the_mean_size": 17.9, "mean_absolute_difference_in_changes_between_members_as_percent_of_their_mean_size": 3.6}}}]}